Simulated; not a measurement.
{"formula": "BaCu5GaP2", "space_group": "P4/mmm", "property": "orbital make-up of the electronic states", "method": {"name": "r²SCAN, with Löwdin's projections of the states", "program": "our DFT code", "known_error": "In our tests on 61 crystals, our DFT code and VASP agreed within 0.05 eV on a centre and 1 point on a share nine times in ten, but another choice of orbitals often changes a share by 10 to 60% of itself, and typically moves a centre by 0.1 eV, or by 0.3 for an early metal's d and 0.7 for a metal's p."}, "notes": ["Our DFT code projects the states on free atoms' orbitals, made orthogonal by Löwdin's method, and our own script averages over energy, so counts and shares are approximate.", "A shell's centre is the mean energy of the middle 80% of its filled states, over all its element's atoms, and its marks are the means around their 10% and 90% points. Its count includes its share of the bonds, so a formally empty shell has one too.", "Energies are from the Fermi level, and states are counted down to −12 eV, or −17 for Ba 5p, Ga 4s, Ga 4p and P 3p. A shell may have gaps between its marks, so its centre is a mean and needn't be a level. Weight in a distant band can pull a mark far out, and the centre too.", "Densities of states are of both spins, and are converged to about 5%, except beside narrow peaks and in dips. Those at the Fermi level are averaged over about 0.1 eV, so beside a steep edge they take in its tail.", "The rest of the states lies in shells that aren't named, such as most elements' outer s, or in no orbital, as between the atoms. Most metals' empty p shells aren't projected on, so their neighbours' counts and shares take in part of that weight.", "The empty d shell of Ba is projected on for the shares, and not for the counts.", "The d shell of Ba is wide enough to take in part of the neighbours' states, so its weight at the Fermi level can be too high.", "These states are calculated without spin–orbit coupling, which would split Ba 5p."], "values": {"filled_shells": {"Ba 5p": {"electrons_per_atom": 6.0, "centre_eV": -13.88, "lower_mark_eV": -14.3, "upper_mark_eV": -12.8}, "Cu 3d": {"electrons_per_atom": 9.7, "centre_eV": -3.53, "lower_mark_eV": -4.9, "upper_mark_eV": -2.3}, "Ga 4s": {"electrons_per_atom": 1.4, "centre_eV": -7.07, "lower_mark_eV": -9.1, "upper_mark_eV": -1.3}, "Ga 4p": {"electrons_per_atom": 2.8, "centre_eV": -3.97, "lower_mark_eV": -7.1, "upper_mark_eV": -0.6}, "P 3p": {"electrons_per_atom": 4.4, "centre_eV": -3.62, "lower_mark_eV": -6.1, "upper_mark_eV": -0.9}}, "states_at_the_fermi_level_per_eV_per_atom": 0.25, "mean_states_per_eV_per_atom_in_ranges_from_the_fermi_level": {"−1.5 to 0 eV": 0.36, "−0.3 to 0 eV": 0.26, "0 to 0.3 eV": 0.27, "0 to 1.5 eV": 0.24}, "shares_at_the_fermi_level_percent": {"Ga 4p": 26, "P 3p": 24, "Cu 3d": 23, "Ba 5d": 12, "Ga 4s": 3, "the rest": 13}, "states_at_the_fermi_level_per_eV_per_atom_of_its_element": {"Ba 5d": 0.27, "Cu 3d": 0.1, "Ga 4s": 0.059, "Ga 4p": 0.59, "P 3p": 0.27}}, "structure": {"cell": {"a": 4.01, "c": 9.088}, "sites": [["Ba", "1a", 0, 0, 0], ["Cu", "1d", 0.5, 0.5, 0.5], ["Cu", "4i", 0, 0.5, 0.3266], ["Ga", "1b", 0, 0, 0.5], ["P", "2h", 0.5, 0.5, 0.2032]], "relaxed_in": "r²SCAN", "starting_structure": "a calculated one, made by putting other elements into a structure from the Materials Project or the Crystallography Open Database and relaxing it with the learned potential PET-OMat"}, "ground_state": {"method": "r²SCAN", "program": "our DFT code", "energy_above_hull_meV_per_atom": 0, "magnetic_order": "none"}, "notes_on_the_results": {"notes": ["Within 1.5 eV of the Fermi level the density of states, per eV and atom and averaged over about 0.1 eV, is highest (0.48) at the lower end of that range. Within 1.5 eV of the Fermi level it is lowest (0.15) at +1.35 eV."]}, "run_times": {"this_property": ["Our DFT code, r²SCAN single point with density of states, 2 runs (9 atoms, 324 k-points, 2,048-point k-mesh for the density of states): 18 s each on 16 vCPUs (AMD EPYC).", "Of these, the runs added for the analysis of the shells (methods run: r²SCAN) used 4.8 vCPU-minutes.", "Of these, the runs added for the analysis of the Fermi level (methods run: r²SCAN) used 4.8 vCPU-minutes.", "A calculation may also rest on runs that weren't added for it."]}}